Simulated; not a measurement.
{"formula": "Cs2PdBr3Cl", "space_group": "Amm2", "property": "relaxed structure and formation energy", "method": {"name": "r²SCAN+rVV10", "program": "dft"}, "notes": ["A learned potential took the relaxation's first steps, and DFT finished it. No distortion of lower symmetry was looked for, except any that an order of spins or orbitals brings, so the crystal may be unstable against one.", "The hull is built from a list of measured and predicted phases of these elements, in the same method. Most of those were relaxed by a learned potential and then loosely by DFT, which in a few left the potential's cell as it was.", "In our tests the cohesive energies of 22 transition metals missed by 0.4 eV per atom on average, and a compound carries its elements' errors in proportion.", "A label such as Br1 counts that element's sites, in the structure's order.", "The formation energy is relative to bcc Cs, fcc Pd (ferromagnetic in r²SCAN+rVV10, unlike the real metal; the moments lower that metal by about 10 meV per Pd atom), solid Br₂ and Cl₂ molecules.", "Our list of phases has no other structure of this formula, so none was compared.", "In our tests on compounds of Rh, Ir, Pd, Pt or Au with oxygen or a halogen, the gap in r²SCAN+rVV10 was typically 30 to 50% narrower than HSE06's, which may itself be too wide."], "structure": {"cell": {"a": 4.757, "b": 10.505, "c": 11.021}, "sites": [["Cs", "4d", 0, 0.2396, 0], ["Pd", "2b", 0.5, 0, 0.2508], ["Br", "2b", 0.5, 0, 0.4726], ["Br", "4e", 0.5, 0.2343, 0.2503], ["Cl", "2b", 0.5, 0, 0.0389]], "relaxed_in": "r²SCAN+rVV10", "before_relaxation": {"source": "a calculated one from the Open Quantum Materials Database", "space_group": "Amm2", "cell": {"a": 4.904, "b": 10.757, "c": 11.226}, "sites": [["Cs", "4d", 0, 0.2398, 0], ["Pd", "2b", 0.5, 0, 0.2505], ["Br", "2b", 0.5, 0, 0.4702], ["Br", "4e", 0.5, 0.2304, 0.2503], ["Cl", "2b", 0.5, 0, 0.0407]]}}, "values": {"formation_energy_eV_per_atom": -1.446, "energy_above_hull_meV_per_atom": 20, "cohesive_energy_eV_per_atom": 3.13, "band_gap_eV": 1.67, "gap_is_direct": true, "least_direct_gap_eV": 1.67, "density_g_per_cm3": 3.9, "volume_Å3_per_atom": 39.34, "magnetic_order": "none", "dimensions_of_bonding": 3, "is_polar": true, "nearest_neighbours_Å": {"Pd–Cl": 2.34, "Pd–Br": 2.44, "Cs–Cl": 3.49}, "neighbours": {"Cs": "2 Cl at 3.49 Å and 6 Br (4 at 3.64 and 2 at 3.65 Å) [distorted CsCl₂Br₆ cube]", "Pd": "1 Cl at 2.34 Å and 3 Br (1 at 2.44 and 2 at 2.46 Å) [PdClBr₃ square]", "Br1": "1 Pd at 2.44 Å and 4 Cs at 3.64 Å", "Br2": "1 Pd at 2.46 Å and 4 Cs (2 at 3.64 and 2 at 3.65 Å)", "Cl": "1 Pd at 2.34 Å and 4 Cs at 3.49 Å"}, "lowest_mixture_of_other_formulas": [{"formula": "CsPdBr3", "space_group": "Pm-3m", "share_of_atoms": 0.714, "formation_energy_eV_per_atom": -1.116, "structure_is_from": "the Materials Project"}, {"formula": "CsCl", "space_group": "Pm-3m", "share_of_atoms": 0.286, "formation_energy_eV_per_atom": -2.341, "structure_is_from": "the Materials Project"}], "energy_above_that_mixture_meV_per_atom": 20}, "notes_on_the_results": {"notes": ["The relaxed crystal is itself among the listed phases, one from OQMD.", "No moments survive from a start with parallel spins.", "The band gap is direct, at the zone-boundary point k = (0, 0, 1). Here k is in the reciprocal axes of the conventional cell."], "on_the_method": {"known_error": "On compounds with a large volume per atom in our tests, it missed measured formation enthalpies by 0.06 eV per atom and volumes by 1.7% on average. Its competing phases and elements may have used any of our builds. Put on one zero, their energies agreed within 0.13 meV per atom in nine of ten, but about one magnetic run in fifty ended in another state."}}, "run_times": {"relaxation_and_ground_state": ["The learned potential PET-MAD, first guess at the structure, which DFT may not use (7 atoms): 15 s on 4 vCPUs (AMD EPYC).", "r²SCAN+rVV10 single point (7 atoms, 32 k-points, spin-polarised): 23 s on 4 vCPUs (Intel Xeon).", "r²SCAN+rVV10 relaxation (7 atoms, 32 k-points, 6 steps): 23 s on 4 vCPUs (Intel Xeon).", "r²SCAN+rVV10 relaxation (7 atoms, 144 k-points, 2 steps): 10 s on 16 vCPUs (Intel Xeon).", "r²SCAN+rVV10 single point with band energies, 2 runs (7 atoms, 45 k-points): 14 s (bands at 4 k-points) and 26 s (bands at 46 k-points) on 4 vCPUs (Intel Xeon).", "Together these used 9.4 vCPU-minutes."]}}